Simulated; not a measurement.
{"formula": "KSb", "space_group": "P2_1/c", "property": "point defect", "of": {"defect": "N on Sb's site", "site": ["Sb", "4e", 0.3207, 0.5995, 0.2869]}, "method": {"name": "r²SCAN+rVV10 supercell at one k-point, searched from several starting structures in PBEsol, corrected for its size, and set against HSE06's band edges", "program": "VASP 6.6.1, with our DFT code for the band edges and the permittivity, and pydefect 0.10.1 for the correction"}, "notes": ["Charges from +2 to −2 were calculated, in a supercell of 48 atoms whose images lie 10.0 Å apart. There, at one mean-value k-point, away from Γ, VASP relaxed 19 defect structures with PBEsol, and then, with r²SCAN+rVV10, the best at each charge that the defect held. A relaxation stops, often at its first step in the second functional, once it is predicted to gain under 4 meV more in the first or 8 meV in the second, and that gain is counted. One that runs out of steps may have up to 50 meV left. The size correction (after Kumagai and Oba) uses a static permittivity of 8.4 to 12.5 by axis. Of two sites it is on the one that is lowest at a charge of 0, by 0.23 eV in PBEsol. Its other charges were started only there, and on another site its levels may differ.", "N₂ is taken as no richer than at 1000 K and 1 bar, and all else is at 0 K.", "The remaining notes are on the crystal's structure and ground state.", "Without spin–orbit coupling, a narrow gap in r²SCAN+rVV10 of a compound of Sb, Te, Hg or Tl can be too wide as well as too narrow."], "caution": "The crystal's structure or ground state is in some doubt; see the notes after the results.", "structure": {"cell": {"a": 7.149, "b": 6.932, "c": 13.352, "beta": 115.02}, "sites": [["K", "4e", 0.2205, 0.0992, 0.3313], ["K", "4e", 0.2403, 0.6675, 0.5325], ["Sb", "4e", 0.3175, 0.1677, 0.6217], ["Sb", "4e", 0.3207, 0.5995, 0.2869]], "relaxed_in": "r²SCAN+rVV10", "starting_structure": "a measured one from the Crystallography Open Database"}, "values": {"host_band_gap_eV": 1.23, "stable_charges": [1, 0, -1], "transition_levels": [{"charges": "+1/0", "above_valence_band_eV": 0.2, "below_conduction_band_eV": 1.03}, {"charges": "0/-1", "above_valence_band_eV": 1.16, "below_conduction_band_eV": 0.07}], "formation_energy_with_fermi_level_at_valence_band_top_eV": {"+2": 2.83, "+1": 2.54, "0": 2.75, "-1": 3.9, "-2": 5.46}, "formation_energy_with_fermi_level_in_mid_gap_eV": 2.75, "growth_for_these_energies": {"favours_the_defect": "most", "chemical_potentials_from_elements_at_0_K_eV": {"N": -1.03, "Sb": -0.53}, "in_equilibrium_with": ["N₂ gas at 1000 K and 1 bar", "solid K₅Sb₄ from the Materials Project"]}, "unpaired_electrons": {"+1": 1, "0": 0, "-1": 1}, "capture_of_a_carrier": {"charge_before": 1, "captures": "electron", "zero_phonon_line_eV": 1.03, "relaxation_energy_eV": 0.36, "mean_phonon_energy_meV": 17, "huang_rhys_factor": 21.4, "classical_barrier_to_nonradiative_capture_eV": 0.31, "emission_peak_if_radiative_eV": 0.67, "emission_width_at_300_K_eV": 0.33}}, "ground_state": {"method": "r²SCAN+rVV10", "program": "our DFT code", "energy_above_hull_meV_per_atom": 0, "magnetic_order": "none"}, "notes_on_the_results": {"notes": ["Aligned by the mean electrostatic potential, HSE06's valence-band top lies 0.18 eV below r²SCAN+rVV10's, and its conduction-band bottom 0.12 eV above r²SCAN+rVV10's, whose gap is 0.93 eV with the supercell's settings. These values leave out spin–orbit coupling, which narrows the ground state's gap by 0.03 eV. Unless it is said below, a deep level stays put while those edges move, so its depth changes by that edge's shift.", "At a charge of 0, it has 2 Sb at 2.12 Å, where Sb had 2 Sb at 2.86 Å, and 2 Sb atoms have moved 0.6 to 0.7 Å towards the defect's site. At a charge of −1, with one unpaired electron and 71% of the atoms' spin on one N, it has 1 Sb at 2.01 Å, where Sb had 2 Sb at 2.86 Å (of which 1 Sb is now 4.07 Å away), and lies 1.1 Å off the site, and 2 K atoms have moved 0.9 to 1.1 Å towards the defect's site. At a charge of +1, with one unpaired electron and 54% of the atoms' spin on one N, it has 2 Sb at 2.08 Å, where Sb had 2 Sb at 2.86 Å, and lies 0.9 Å off the site, and one Sb atom has moved 0.9 Å towards the defect's site.", "At a charge of +1 the defect can capture an electron from the conduction-band bottom, which frees 1.03 eV. The atoms then move, by 5.6 amu^½ Å in mass-weighted distance, and give 0.36 eV to phonons, so the emission peaks at 0.67 eV. Of that relaxation, 0.07 eV is the correction for the cell's size, mostly for the ions' polarisation beyond it. The motion and its forces are only those within the cell. By the forces that set off that motion, the phonons' mean energy is 17 meV, and so the Huang–Rhys factor is 21. That makes the band 0.18 eV wide at half its height in the cold, and 0.33 eV at 300 K. The two states' parabolas cross 0.31 eV up, which is the classical barrier to capture without light. Any error in HSE06's gap passes into these energies. Stiff modes rule the phonons' mean energy, so the Huang–Rhys factor is a lower bound. In our tests in GaN, this method's emission peaks were 0.15 to 0.9 eV too low.", "At a charge of −2, where it isn't stable, the last carriers may be the band's own, which only so small a cell holds near the defect. The level (0/−1) lies inside r²SCAN's own conduction band, and would leave the gap if it moved with that edge to HSE06's. The level (0/−1) lies so near the conduction-band bottom that the charge −1 may not be stable. An electron that might trap itself beside it wasn't sought. Only the nearest neighbours are listed, so longer bonds may be left out.", "The remaining notes are on the crystal's structure and ground state.", "Learned potentials relaxed some other structures of this formula and put them higher, and DFT didn't calculate them, so one may still be lower."], "on_the_method": {"known_error": "This sort of defect wasn't checked systematically, but donors' levels deeper than 0.1 eV were 0.4 eV from measured ones on average, and anion vacancies' 0.6 eV; formation energies were 0.5 eV off for Schottky and Frenkel pairs, nearly all in halides, and a like calculation of neutral oxygen vacancies was 0.8 eV off."}}, "run_times": {"this_property": ["Our DFT code, r²SCAN single point (16 atoms, 18 k-points): 23 s on 4 vCPUs (Intel Xeon).", "Our DFT code, r²SCAN single point (16 atoms, 72 k-points): 11 s on 16 vCPUs (AMD EPYC).", "Our DFT code, r²SCAN single point with band energies, 3 runs (16 atoms, 48 k-points): from 7 s (bands at 33 k-points) to 18 s (bands at 91 k-points) on 16 vCPUs (AMD EPYC), summing to 34 s.", "Our DFT code, HSE06 single point with band energies (16 atoms, 24 k-points, bands at 4 k-points): 3.6 min on 32 vCPUs (AMD EPYC).", "Our DFT code, r²SCAN single point with band energies (16 atoms, 36 k-points, bands at 4 k-points): 18 s on 4 vCPUs (AMD EPYC).", "Our DFT code, r²SCAN DFPT Γ-point phonons, permittivity and Born charges with their ground state (16 atoms, 48 k-points, further k-points of its own for the field's response): 3.0 min on 16 vCPUs (AMD EPYC).", "pydefect, finite-size charge corrections, 19 runs: 2 to 4 s each on 4 vCPUs (AMD EPYC), summing to 48 s.", "Its runs, timed or not, include those on the perfect crystal, and any on an element, but not those behind its hull of competing phases."]}}